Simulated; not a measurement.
{"formula": "RbNaHfF6", "space_group": "P-31c", "property": "relaxed structure and formation energy", "method": {"name": "r²SCAN", "program": "dft", "known_error": "On oxides and halides in our tests, it missed measured formation enthalpies by 0.07 eV per atom and volumes by 1% on average. Its competing phases and elements may have used any of our builds. Put on one zero, their energies agreed within 0.13 meV per atom in nine of ten, but about one magnetic run in fifty ended in another state."}, "notes": ["A learned potential took the relaxation's first steps, and DFT finished it. No distortion of lower symmetry was looked for, except any that an order of spins or orbitals brings, so the crystal may be unstable against one.", "The values with spin–orbit coupling rest on a further run, with no atom moved. All the others leave it out.", "The hull is built from a list of measured and predicted phases of these elements, in the same method. Most of those were relaxed by a learned potential and then loosely by DFT, which in a few left the potential's cell as it was.", "In our tests the cohesive energies of 22 transition metals missed by 0.4 eV per atom on average, and a compound carries its elements' errors in proportion.", "The formation energy is relative to bcc Rb, bcc Na, hcp Hf and F₂ molecules.", "Our list of phases has no other structure of this formula, so none was compared.", "The gap of a halide in r²SCAN is typically 25 to 35% too narrow, by our tests."], "structure": {"cell": {"a": 5.827, "c": 11.611}, "sites": [["Rb", "2b", 0, 0, 0], ["Na", "2c", "1/3", "2/3", 0.25], ["Hf", "2d", "2/3", "1/3", 0.25], ["F", "12i", 0.0366, 0.3964, 0.6528]], "relaxed_in": "r²SCAN", "before_relaxation": {"source": "a calculated one from the Alexandria database", "space_group": "P-31c", "cell": {"a": 5.945, "c": 11.462}, "sites": [["Rb", "2b", 0, 0, 0], ["Na", "2c", "1/3", "2/3", 0.25], ["Hf", "2d", "2/3", "1/3", 0.25], ["F", "12i", 0.041, 0.4004, 0.6513]]}}, "values": {"formation_energy_eV_per_atom": -3.655, "energy_above_hull_meV_per_atom": 28, "cohesive_energy_eV_per_atom": 5.15, "band_gap_eV": 7.96, "gap_is_direct": true, "least_direct_gap_eV": 7.96, "density_g_per_cm3": 3.9, "volume_Å3_per_atom": 18.97, "magnetic_order": "none", "formation_energy_with_spin_orbit_eV_per_atom": -3.654, "band_gap_with_spin_orbit_eV": 7.95, "least_direct_gap_with_spin_orbit_eV": 7.95, "dimensions_of_bonding": 3, "is_polar": false, "nearest_neighbours_Å": {"Hf–F": 2.01, "Na–F": 2.29, "Rb–F": 2.84}, "neighbours": {"Rb": "6 F at 2.84 Å [RbF₆ octahedron, angles 85 to 95°]", "Na": "6 F at 2.29 Å [NaF₆ octahedron, angles 71 to 98°]", "Hf": "6 F at 2.01 Å [HfF₆ octahedron, angles 83 to 94°]", "F": "1 Hf at 2.01 Å, 1 Na at 2.29 Å and 1 Rb at 2.84 Å"}, "shortest_distances_of_other_pairs_Å": {"Na–Hf": 3.36}, "lowest_mixture_of_other_formulas": [{"formula": "Na5Hf2F13", "space_group": "C2/m", "share_of_atoms": 0.444, "formation_energy_eV_per_atom": -3.606, "structure_is_from": "the Materials Project"}, {"formula": "Rb2HfF6", "space_group": "P-3m1", "share_of_atoms": 0.4, "formation_energy_eV_per_atom": -3.701, "structure_is_from": "the Materials Project"}, {"formula": "RbHfF5", "space_group": "Cmce", "share_of_atoms": 0.156, "formation_energy_eV_per_atom": -3.859, "structure_is_from": "the Materials Project"}], "energy_above_that_mixture_meV_per_atom": 28}, "notes_on_the_results": {"notes": ["Through its 6 F, Na shares edges with 3 Hf. Through its 6 F, Hf shares edges with 3 Na. That count leaves out Rb.", "No moments survive from a start with parallel spins.", "The band gap is direct, at Γ."]}, "run_times": {"relaxation_and_ground_state": ["The learned potential PET-MAD, first guess at the structure, which DFT may not use (18 atoms): 12 s on 4 vCPUs (Intel Xeon).", "r²SCAN single point, 3 runs (18 atoms): from 6 s (32 k-points) to 20 s (32 k-points, spin-polarised) on 4 vCPUs (AMD EPYC), summing to 40 s.", "r²SCAN relaxation (18 atoms, 32 k-points, 4 steps): 18 s on 4 vCPUs (AMD EPYC).", "r²SCAN single point with band energies, 2 runs (18 atoms, 32 k-points): 10 s (bands at 42 k-points) and 11 s (bands at 38 k-points) on 16 vCPUs (AMD EPYC).", "r²SCAN+SOC single point with band energies (18 atoms, 32 k-points, bands at 8 k-points): 13 s on 16 vCPUs (Intel Xeon).", "Together these used 14 vCPU-minutes."]}}